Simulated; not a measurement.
{"film": "amorphous In–Ga–Zn oxide (In:Ga:Zn = 3:1:2)", "defect": "none", "method": "Plane-wave PAW DFT in VASP 6.6.1, with the potentials In_d, Ga_d_GW, Zn, O and H, at 450 eV, in a periodic amorphous cell of about 72 metal atoms, made self-consistent at the one k-point (¼, ¼, ¼). Each run begins with a rough one in PBEsol, which in a charged cell gives a BRMIX warning, as it starts from neutral atoms. Every run is a single point at a structure that r²SCAN relaxed in our DFT code, in a cell that a learned potential had quenched. r²SCAN and LAK are meta-GGAs, and HSE06 is a screened hybrid. A quadrupole coupling, as NMR sees it, is C_Q = eQV_zz/h, where V_zz is the largest principal value in size of the electric field gradient at the nucleus, with the atoms at rest and no spin. η is that tensor's asymmetry, from 0 to 1, and near 1 the sign of C_Q means little. Q is 2.85783 for ²H, −25.58 for ¹⁷O, 772 for ¹¹⁵In, 107 for ⁷¹Ga and 122 for ⁶⁷Zn, in mb (Pyykkö, Mol. Phys. 116, 1328, 2018), the last good to 8%. The cores are frozen, so their polarisation is left out. Semicore r²SCAN frees the s and p shells under the metals' d shells, with their _sv_GW potentials at 520 eV. In, Ga and Zn count as bonded to O within 2.65, 2.35 and 2.5 Å, and to H within 2.45, 2.2 and 2.25, and H to O within 1.3.", "film's_making": "The film is modelled by 7 cubic, periodic and stoichiometric cells of 168 atoms, with no surface and no hydrogen of their own. A learned potential cooled each from a melt, at 10 K/ps from 1,900 to 700 K, at no pressure. 1 more of this film's cells was dropped for beginning to crystallise. r²SCAN relaxed the cells to zero pressure, though a cube keeps a shear stress of about 1 GPa, and aged them: it put a vacancy (neutral, and +2) or a proton at each O, or a hydride beside each metal atom, relaxed, undid that and relaxed again, and kept any form that was over 0.04 eV lower with no O–O or metal–metal bond. A wider search can still find lower ones. A sputtered or ALD film isn't made so, and its structure may differ.", "known_errors": "Against PySCF's r²SCAN with all electrons in 11 small molecules, the gradients at In, Ga and Zn were on average 10 to 12% too small with the usual potentials, and 2 to 4% with semicore ones, which free the next s and p shells. With either they were about 4% too small at O, and 3% too large at H. In four cells of amorphous InGaZnO₄, semicore potentials raised In's by 10%, Ga's by 9% and Zn's by 4%. No value here is corrected for that. In five defects' cells with the usual potentials, a cutoff of 600 eV or four k-points moved an element's in r²SCAN by under 1% on average. No larger cell was tried, and no second code has repeated a film.", "lab_check": "Against seven measured couplings of Zn, Ga and O in crystalline oxides and hydroxides, r²SCAN's median miss was 20%, which misses our bar of 15%, LAK's 20% and HSE06's 18%. r²SCAN's were 20 to 26% too small at three Ga, 43% at the one Zn, and up to 17% too large at three O. With semicore potentials, which we tried afterwards, its median miss was 18%. We found none at In or H, or in a film.", "summary_of": "Quadrupole couplings", "density_g/cm³": 6.19, "cells": 7, "the mean size of ¹¹⁵In's C_Q over a cell's atoms, in MHz": {"values": 7, "mean": {"r²SCAN": 207, "LAK": 205, "HSE06": 218, "semicore r²SCAN": 224}, "standard_deviation": {"r²SCAN": 11, "LAK": 11, "HSE06": 12, "semicore r²SCAN": 12}, "least": {"r²SCAN": 193, "LAK": 191, "HSE06": 204, "semicore r²SCAN": 209}, "most": {"r²SCAN": 220, "LAK": 218, "HSE06": 232, "semicore r²SCAN": 240}}, "the mean size of ¹⁷O's C_Q over a cell's atoms, in MHz": {"values": 7, "mean": {"r²SCAN": 3.23, "LAK": 3.02, "HSE06": 3.38, "semicore r²SCAN": 3.23}, "standard_deviation": {"r²SCAN": 0.18, "LAK": 0.16, "HSE06": 0.19, "semicore r²SCAN": 0.18}, "least": {"r²SCAN": 2.95, "LAK": 2.78, "HSE06": 3.09, "semicore r²SCAN": 2.95}, "most": {"r²SCAN": 3.49, "LAK": 3.26, "HSE06": 3.65, "semicore r²SCAN": 3.48}}, "the mean size of ⁶⁷Zn's C_Q over a cell's atoms, in MHz": {"values": 7, "mean": {"r²SCAN": 20.2, "LAK": 20.6, "HSE06": 20.8, "semicore r²SCAN": 20.9}, "standard_deviation": {"r²SCAN": 1.9, "LAK": 2.0, "HSE06": 1.9, "semicore r²SCAN": 2.0}, "least": {"r²SCAN": 18.0, "LAK": 18.4, "HSE06": 18.6, "semicore r²SCAN": 18.7}, "most": {"r²SCAN": 23.9, "LAK": 24.4, "HSE06": 24.6, "semicore r²SCAN": 24.9}}, "the mean size of ⁷¹Ga's C_Q over a cell's atoms, in MHz": {"values": 7, "mean": {"r²SCAN": 15.4, "LAK": 15.5, "HSE06": 16.0, "semicore r²SCAN": 16.8}, "standard_deviation": {"r²SCAN": 1.9, "LAK": 1.9, "HSE06": 1.9, "semicore r²SCAN": 2.0}, "least": {"r²SCAN": 12.5, "LAK": 12.5, "HSE06": 13.0, "semicore r²SCAN": 13.8}, "most": {"r²SCAN": 17.8, "LAK": 17.8, "HSE06": 18.4, "semicore r²SCAN": 19.3}}}